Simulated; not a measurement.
{"material": "amorphous Al₀.₈Si₀.₂O₁.₆ on InSb", "family": "amorphous insulators on silicon, germanium and other cubic channels", "design": {"channel": "InSb", "host": "Al", "guest": "Si", "share": 0.2, "nitrogen": 0}, "what": "one periodic stack of amorphous Al₀.₈Si₀.₂O₁.₆ and InSb(001), with two interfaces", "formula": "Al64In48O140Sb40Si16", "method": "A stack is periodic, with two abrupt interfaces on InSb(001), and has no native oxide, interlayer, hydrogen or fixed charge. Both of the channel's faces end in In. The insulator has just enough extra anions to take the electrons of the faces' cut bonds. The insulator was melted and quenched between the faces by the learned potential PET-MAD, with every mass set to 25 u, under restraints that keep the channel whole, its back bonds free of anions, the anions apart and the film unpolarised. Then r²SCAN relaxed it for up to about eight steps at one k-point, with the channel's inner planes held, and lined up the two sides by the potentials at their atoms. The insulator's edges are medians over 6 cells of the glass alone, which PET-MAD quenched and r²SCAN relaxed. They are from PBE0 with 1/ε∞ of exact exchange, in one snapshot of PET-MAD's zero-point and 300 K vibrations. The channel's edges are HSE06's at r²SCAN's lattice, with the valence edge raised as spin–orbit coupling raises r²SCAN's. The code is our DFT code, but for the channel's lattice and spin–orbit shift and the glass's ε∞, which are VASP's.", "check_against_measurements": {"summary": "This method failed its check, against internal photoemission from one group on 12 channels and photoemission from seven groups on silicon. Between channels, a change in the insulator's conduction edge over the channel's valence edge was 0.68 eV off (root mean square), where 0.5 was allowed and predicting no change gives 0.70. A change of insulator was 0.69 eV off for electrons, against 0.64, and 0.87 for holes, against 0.92. Without silica, both were about twice as far off as predicting no change. Against internal photoemission, the conduction edges of insulators other than silica lay 0.5 eV too low on silicon, on average, and 0.5 eV too high on germanium. Barriers for holes were 0.7 eV too high on average, and Al₂O₃'s and HfO₂'s on silicon 0.9 to 2.3 eV too high. Nine of the alloy channels weren't compared, SiGe among them. The channel's gap, which the barrier for electrons subtracts, is unchecked, as are the density, the permittivity and the bonds.", "properties": {}}, "caveats": ["The potential feels no long-range field, and it sets where the ions near the interface end up, and so the interface's dipole. Melting eight pairs again in r²SCAN moved their mean barriers by up to 0.7 eV, and the standard errors leave that out.", "A stack has a gap if r²SCAN gives it over 0.3 eV at its one k-point. The others are averaged in, and the mean is unsound if they are the majority.", "By our own rule, a cell is partly crystallised if its cations' strongest Bragg peak is over half a perfect crystal's. Glassy ones have 0.15 to 0.4 of it, and some lie between.", "The hybrid's gaps of these glasses can miss those of real films by about 2 eV either way. Silica's is 9.9 eV against a measured 8.9 (Afanas'ev and Stesmans, 2000)."], "caution": "Some of these results are doubtful; see the notes after them.", "against_photoemission": "This very pair wasn't compared. In the check's Al₂O₃ on InSb, the insulator's conduction edge over the channel's valence edge is 0.12 eV above one group's measured value, and the barrier for holes is 0.94 eV above what follows from that group's gap of the insulator. This design may miss by another amount.", "this_stack": {"electron_barrier_ev": 3.61, "hole_barrier_ev": 3.907, "r2scan_gap_at_one_k_point_ev": 0.922}, "mean_of_all_stacks": {"electron_barrier_ev": 3.478, "hole_barrier_ev": 4.039, "percent_with_a_gap": 100.0}, "partly_crystallised": false, "strongest_bragg_peak_of_the_cations": 0.149, "mean_atom_of_the_channel_faces": {"bonds_to_insulator_anions": 2.438, "bonds_to_insulator_cations": 0.438, "bonds_along_the_face": 0.0, "share_with_under_four_bonds": 0.062}, "largest_force_left_ev_angstrom": 0.32, "quench_ps": 13.8, "structure_from_learned_potential": {"lattice_angstrom": [[13.113, 0.0, 0.0], [0.0, 13.113, 0.0], [0.0, 0.0, 34.824]], "sites_fractional": [["In", 0.9713, 0.9915, 0.4719], ["In", 0.2406, 0.2622, 0.4405], ["In", 0.984, 0.487, 0.4802], ["In", 0.2802, 0.7824, 0.4691], ["In", 0.4798, 0.0058, 0.4659], ["In", 0.7148, 0.2007, 0.4591], ["In", 0.5543, 0.51, 0.4812], ["In", 0.7413, 0.7793, 0.4634], ["Sb", 0.1106, 0.4117, 0.4156], ["Sb", 0.3817, 0.1285, 0.413], ["Sb", 0.121, 0.8799, 0.4272], ["Sb", 0.3977, 0.6274, 0.4316], ["Sb", 0.6232, 0.3717, 0.423], ["Sb", 0.8786, 0.1212, 0.4175], ["Sb", 0.6077, 0.8852, 0.4167], ["Sb", 0.8711, 0.6257, 0.4276], ["In", 0.0057, 0.2579, 0.3749], ["In", 0.2428, 0.9943, 0.376], ["In", 0.0005, 0.7494, 0.3792], ["In", 0.2669, 0.5183, 0.3776], ["In", 0.5067, 0.2583, 0.3719], ["In", 0.7496, 0.9989, 0.374], ["In", 0.4954, 0.7434, 0.3749], ["In", 0.7533, 0.5014, 0.3774], ["Sb", 0.125, 0.125, 0.3295], ["Sb", 0.375, 0.375, 0.3295], ["Sb", 0.125, 0.625, 0.3295], ["Sb", 0.375, 0.875, 0.3295], ["Sb", 0.625, 0.125, 0.3295], ["Sb", 0.875, 0.375, 0.3295], ["Sb", 0.625, 0.625, 0.3295], ["Sb", 0.875, 0.875, 0.3295], ["In", 0.0, 0.0, 0.2824], ["In", 0.25, 0.25, 0.2824], ["In", 0.0, 0.5, 0.2824], ["In", 0.25, 0.75, 0.2824], ["In", 0.5, 0.0, 0.2824], ["In", 0.75, 0.25, 0.2824], ["In", 0.5, 0.5, 0.2824], ["In", 0.75, 0.75, 0.2824], ["Sb", 0.125, 0.375, 0.2353], ["Sb", 0.375, 0.125, 0.2353], ["Sb", 0.125, 0.875, 0.2353], ["Sb", 0.375, 0.625, 0.2353], ["Sb", 0.625, 0.375, 0.2353], ["Sb", 0.875, 0.125, 0.2353], ["Sb", 0.625, 0.875, 0.2353], ["Sb", 0.875, 0.625, 0.2353], ["In", 0.0, 0.25, 0.1883], ["In", 0.25, 0.0, 0.1883], ["In", 0.0, 0.75, 0.1883], ["In", 0.25, 0.5, 0.1883], ["In", 0.5, 0.25, 0.1883], ["In", 0.75, 0.0, 0.1883], ["In", 0.5, 0.75, 0.1883], ["In", 0.75, 0.5, 0.1883], ["Sb", 0.125, 0.125, 0.1412], ["Sb", 0.375, 0.375, 0.1412], ["Sb", 0.125, 0.625, 0.1412], ["Sb", 0.375, 0.875, 0.1412], ["Sb", 0.625, 0.125, 0.1412], ["Sb", 0.875, 0.375, 0.1412], ["Sb", 0.625, 0.625, 0.1412], ["Sb", 0.875, 0.875, 0.1412], ["In", 0.0037, 0.9971, 0.0953], ["In", 0.2526, 0.2486, 0.0932], ["In", 0.006, 0.4922, 0.0948], ["In", 0.2487, 0.7517, 0.0938], ["In", 0.496, 0.0062, 0.0933], ["In", 0.7526, 0.2494, 0.0907], ["In", 0.5027, 0.498, 0.0944], ["In", 0.735, 0.7652, 0.0965], ["Sb", 0.1378, 0.3801, 0.0415], ["Sb", 0.3568, 0.1117, 0.0451], ["Sb", 0.1231, 0.8734, 0.047], ["Sb", 0.3747, 0.625, 0.0476], ["Sb", 0.6294, 0.386, 0.0448], ["Sb", 0.8904, 0.1153, 0.043], ["Sb", 0.6377, 0.9018, 0.0474], ["Sb", 0.8752, 0.6343, 0.0603], ["In", 0.0695, 0.1966, 0.0052], ["In", 0.232, 0.9711, 0.9866], ["In", 0.9841, 0.7456, 0.0046], ["In", 0.2826, 0.49, 0.9942], ["In", 0.4684, 0.271, 0.0122], ["In", 0.8041, 0.9765, 0.9866], ["In", 0.4982, 0.7704, 0.0112], ["In", 0.7252, 0.5689, 0.0094], ["O", 0.7197, 0.3775, 0.9092], ["Al", 0.0507, 0.0295, 0.7129], ["Al", 0.8243, 0.7173, 0.6832], ["O", 0.6394, 0.4089, 0.5217], ["O", 0.446, 0.0052, 0.7792], ["O", 0.3287, 0.4869, 0.6218], ["Al", 0.3008, 0.46, 0.5213], ["O", 0.0306, 0.9799, 0.8935], ["O", 0.8747, 0.8682, 0.4874], ["Al", 0.485, 0.7313, 0.7951], ["Al", 0.8227, 0.4976, 0.6769], ["Al", 0.9545, 0.6748, 0.8683], ["O", 0.3697, 0.8647, 0.5646], ["O", 0.8036, 0.6066, 0.7094], ["Si", 0.0415, 0.7905, 0.7126], ["O", 0.7383, 0.8588, 0.9555], ["O", 0.1514, 0.798, 0.6948], ["O", 0.6341, 0.7628, 0.6803], ["O", 0.8492, 0.01, 0.7712], ["O", 0.5311, 0.2666, 0.803], ["Al", 0.1863, 0.1758, 0.9195], ["O", 0.8038, 0.419, 0.7169], ["Al", 0.2459, 0.1408, 0.8356], ["O", 0.0545, 0.2045, 0.9086], ["Al", 0.1462, 0.1862, 0.773], ["O", 0.951, 0.5172, 0.6568], ["O", 0.0286, 0.5509, 0.9664], ["Al", 0.2808, 0.3767, 0.6483], ["O", 0.9423, 0.7839, 0.9025], ["O", 0.8739, 0.0797, 0.942], ["Al", 0.8326, 0.2688, 0.6011], ["O", 0.344, 0.9033, 0.7126], ["O", 0.34, 0.6995, 0.8882], ["O", 0.2446, 0.0979, 0.7843], ["O", 0.0608, 0.5803, 0.5157], ["O", 0.6228, 0.6725, 0.9868], ["Si", 0.805, 0.9499, 0.6596], ["O", 0.1622, 0.0077, 0.6874], ["Al", 0.6701, 0.9903, 0.5226], ["Al", 0.7145, 0.0434, 0.5942], ["O", 0.6915, 0.8592, 0.5149], ["O", 0.4411, 0.0561, 0.5232], ["O", 0.9671, 0.7277, 0.6826], ["O", 0.6731, 0.2808, 0.7599], ["O", 0.321, 0.402, 0.6966], ["O", 0.986, 0.9081, 0.7215], ["Al", 0.6112, 0.8467, 0.7195], ["Al", 0.9034, 0.1291, 0.7638], ["Si", 0.6724, 0.4624, 0.6041], ["Al", 0.9137, 0.0481, 0.566], ["O", 0.8873, 0.9146, 0.6275], ["O", 0.9175, 0.591, 0.7777], ["O", 0.0116, 0.1077, 0.6731], ["O", 0.1619, 0.9185, 0.9363], ["O", 0.2057, 0.1044, 0.6172], ["Al", 0.7655, 0.1589, 0.9443], ["O", 0.7197, 0.712, 0.9132], ["O", 0.676, 0.7873, 0.6068], ["O", 0.3776, 0.1635, 0.8296], ["Al", 0.1135, 0.6265, 0.9414], ["O", 0.6985, 0.5286, 0.7804], ["O", 0.2337, 0.8682, 0.8602], ["O", 0.9473, 0.9032, 0.5608], ["O", 0.8925, 0.311, 0.5594], ["Al", 0.7158, 0.9852, 0.7906], ["O", 0.0243, 0.3258, 0.5006], ["O", 0.606, 0.0591, 0.5638], ["O", 0.8042, 0.4807, 0.9668], ["O", 0.0263, 0.0791, 0.5917], ["O", 0.6806, 0.0888, 0.9738], ["O", 0.4207, 0.2005, 0.7431], ["O", 0.8066, 0.282, 0.4982], ["O", 0.8295, 0.5002, 0.5215], ["Al", 0.8464, 0.2502, 0.8414], ["O", 0.3816, 0.3743, 0.9777], ["O", 0.5179, 0.2422, 0.5493], ["O", 0.3564, 0.913, 0.4857], ["O", 0.8759, 0.2132, 0.7249], ["Si", 0.7558, 0.5973, 0.5314], ["O", 0.9874, 0.5424, 0.8473], ["Al", 0.3662, 0.8136, 0.6093], ["O", 0.6739, 0.5384, 0.858], ["Si", 0.1791, 0.6104, 0.5179], ["Al", 0.5305, 0.3749, 0.5504], ["Al", 0.2236, 0.4237, 0.731], ["O", 0.6415, 0.0718, 0.4847], ["Al", 0.4351, 0.2823, 0.8402], ["O", 0.8758, 0.5877, 0.9018], ["Al", 0.2139, 0.3666, 0.8029], ["O", 0.5139, 0.505, 0.8171], ["O", 0.3981, 0.8885, 0.8972], ["O", 0.0404, 0.1113, 0.7549], ["Al", 0.8439, 0.8962, 0.7418], ["Al", 0.8137, 0.5244, 0.755], ["O", 0.1517, 0.1852, 0.4786], ["O", 0.2145, 0.0857, 0.8804], ["O", 0.3652, 0.4504, 0.9078], ["O", 0.8483, 0.782, 0.7732], ["Al", 0.828, 0.855, 0.5349], ["Al", 0.7727, 0.3752, 0.5341], ["Al", 0.7577, 0.6179, 0.8808], ["O", 0.8457, 0.2171, 0.7932], ["O", 0.1754, 0.1271, 0.9667], ["O", 0.2203, 0.0239, 0.5412], ["Si", 0.1385, 0.2713, 0.5116], ["O", 0.291, 0.4558, 0.7744], ["O", 0.6614, 0.1746, 0.9102], ["O", 0.4821, 0.4246, 0.7491], ["Al", 0.4328, 0.581, 0.6325], ["Al", 0.4438, 0.9163, 0.7451], ["O", 0.4346, 0.4439, 0.5241], ["O", 0.4026, 0.0807, 0.6692], ["Al", 0.7583, 0.6904, 0.5973], ["O", 0.2402, 0.578, 0.9458], ["Si", 0.5834, 0.764, 0.6369], ["Al", 0.095, 0.0453, 0.6385], ["Al", 0.3323, 0.1294, 0.6287], ["O", 0.0898, 0.6224, 0.8912], ["O", 0.8308, 0.0477, 0.6851], ["Al", 0.9877, 0.6483, 0.6385], ["Al", 0.0058, 0.3272, 0.8927], ["Si", 0.3441, 0.8098, 0.8667], ["O", 0.1172, 0.5906, 0.6326], ["O", 0.8082, 0.7085, 0.5481], ["O", 0.702, 0.979, 0.6365], ["O", 0.705, 0.9104, 0.7467], ["O", 0.5232, 0.8118, 0.9496], ["Al", 0.6382, 0.2924, 0.8876], ["O", 0.3423, 0.2535, 0.6498], ["O", 0.4123, 0.7983, 0.8284], ["O", 0.5016, 0.305, 0.8833], ["O", 0.8126, 0.1352, 0.5911], ["Al", 0.0323, 0.8606, 0.9318], ["Al", 0.8132, 0.316, 0.7504], ["O", 0.4166, 0.6386, 0.7718], ["O", 0.6174, 0.6904, 0.8103], ["O", 0.5222, 0.8114, 0.7561], ["O", 0.782, 0.9826, 0.554], ["O", 0.2024, 0.7296, 0.5163], ["Al", 0.96, 0.0932, 0.9028], ["O", 0.1264, 0.2258, 0.5533], ["O", 0.1827, 0.3054, 0.7549], ["O", 0.1087, 0.4452, 0.816], ["O", 0.3101, 0.9012, 0.6424], ["O", 0.9317, 0.8757, 0.9675], ["O", 0.2802, 0.274, 0.9114], ["Al", 0.7407, 0.7676, 0.8149], ["O", 0.4873, 0.8466, 0.6359], ["Al", 0.15, 0.1033, 0.5695], ["Al", 0.1687, 0.9565, 0.888], ["Al", 0.5724, 0.1204, 0.9447], ["Si", 0.107, 0.5194, 0.8615], ["O", 0.3703, 0.9003, 0.9758], ["O", 0.0858, 0.7488, 0.9574], ["O", 0.8356, 0.6686, 0.636], ["O", 0.6597, 0.1032, 0.7987], ["Si", 0.6258, 0.5584, 0.8161], ["O", 0.7115, 0.5683, 0.5764], ["O", 0.9426, 0.3419, 0.8476], ["Si", 0.6517, 0.223, 0.8018], ["O", 0.7211, 0.4847, 0.6444], ["O", 0.7321, 0.3614, 0.5856], ["Si", 0.9876, 0.8638, 0.6046], ["Si", 0.4462, 0.9075, 0.9388], ["Si", 0.8067, 0.3739, 0.9419], ["O", 0.1559, 0.2352, 0.8214], ["O", 0.4192, 0.1094, 0.5927], ["Al", 0.4181, 0.5125, 0.7811], ["Al", 0.8392, 0.7801, 0.9363], ["Al", 0.0839, 0.4779, 0.6634], ["O", 0.2354, 0.5245, 0.863], ["Al", 0.3336, 0.9604, 0.534], ["O", 0.9222, 0.3781, 0.9255], ["O", 0.3165, 0.3499, 0.8384], ["Al", 0.6458, 0.7616, 0.9497], ["O", 0.6728, 0.6236, 0.4987], ["Al", 0.3112, 0.5789, 0.9014], ["O", 0.554, 0.4424, 0.5943], ["O", 0.3317, 0.6793, 0.6167], ["Al", 0.5291, 0.2988, 0.7492], ["O", 0.1523, 0.3818, 0.641], ["O", 0.7042, 0.2731, 0.8408], ["O", 0.5149, 0.3017, 0.6955], ["Si", 0.4935, 0.1242, 0.5574], ["O", 0.5349, 0.6608, 0.6198], ["O", 0.7132, 0.892, 0.8243], ["O", 0.5013, 0.0155, 0.9361], ["O", 0.7934, 0.2727, 0.967], ["Al", 0.2594, 0.3923, 0.8832], ["O", 0.8599, 0.6792, 0.9704], ["Al", 0.4268, 0.9418, 0.6704], ["O", 0.0843, 0.9147, 0.6248], ["O", 0.8739, 0.4087, 0.7804], ["O", 0.5291, 0.9438, 0.7037], ["O", 0.8151, 0.6913, 0.8444], ["Si", 0.9529, 0.708, 0.7855], ["O", 0.0381, 0.7377, 0.7534], ["O", 0.0012, 0.7345, 0.8258], ["O", 0.2522, 0.5472, 0.4874], ["O", 0.9373, 0.1061, 0.5196], ["Al", 0.3819, 0.1144, 0.7807], ["Al", 0.4197, 0.2053, 0.6908], ["Al", 0.9268, 0.2424, 0.5187], ["Al", 0.2339, 0.8947, 0.6842], ["Al", 0.4554, 0.4282, 0.6998], ["Al", 0.9668, 0.4482, 0.8127], ["O", 0.8779, 0.1553, 0.872], ["O", 0.1237, 0.4854, 0.7103], ["O", 0.492, 0.2283, 0.9531], ["O", 0.1168, 0.4063, 0.8886], ["O", 0.8089, 0.8525, 0.6911], ["O", 0.9948, 0.7428, 0.6026], ["Al", 0.8906, 0.1687, 0.6777], ["O", 0.4803, 0.5308, 0.6735], ["Al", 0.9056, 0.5614, 0.9496], ["O", 0.2321, 0.5493, 0.5569], ["Al", 0.2356, 0.582, 0.6076], ["Al", 0.4103, 0.3263, 0.9298], ["O", 0.2362, 0.3481, 0.5084], ["O", 0.8613, 0.2687, 0.6482]]}, "structure_after_r2scan": {"lattice_angstrom": [[13.113, 0.0, 0.0], [0.0, 13.113, 0.0], [0.0, 0.0, 34.824]], "sites_fractional": [["In", 0.9778, 0.9814, 0.4743], ["In", 0.2456, 0.2567, 0.4454], ["In", 0.991, 0.474, 0.4827], ["In", 0.2839, 0.771, 0.4697], ["In", 0.4826, 0.9947, 0.4686], ["In", 0.7203, 0.1911, 0.4622], ["In", 0.5623, 0.4928, 0.4848], ["In", 0.7496, 0.7736, 0.4645], ["Sb", 0.1138, 0.4018, 0.4176], ["Sb", 0.3849, 0.1239, 0.4167], ["Sb", 0.1261, 0.8732, 0.4285], ["Sb", 0.4017, 0.6194, 0.4324], ["Sb", 0.6297, 0.3622, 0.4248], ["Sb", 0.8822, 0.1112, 0.4196], ["Sb", 0.612, 0.8788, 0.4188], ["Sb", 0.8751, 0.6181, 0.4309], ["In", 0.002, 0.2532, 0.3757], ["In", 0.243, 0.9948, 0.3769], ["In", 0.9993, 0.747, 0.38], ["In", 0.2662, 0.517, 0.3782], ["In", 0.5048, 0.2561, 0.3733], ["In", 0.7478, 0.997, 0.3743], ["In", 0.4941, 0.7414, 0.3756], ["In", 0.7538, 0.5009, 0.3785], ["Sb", 0.125, 0.125, 0.3295], ["Sb", 0.375, 0.375, 0.3295], ["Sb", 0.125, 0.625, 0.3295], ["Sb", 0.375, 0.875, 0.3295], ["Sb", 0.625, 0.125, 0.3295], ["Sb", 0.875, 0.375, 0.3295], ["Sb", 0.625, 0.625, 0.3295], ["Sb", 0.875, 0.875, 0.3295], ["In", 0.0, 0.0, 0.2824], ["In", 0.25, 0.25, 0.2824], ["In", 0.0, 0.5, 0.2824], ["In", 0.25, 0.75, 0.2824], ["In", 0.5, 0.0, 0.2824], ["In", 0.75, 0.25, 0.2824], ["In", 0.5, 0.5, 0.2824], ["In", 0.75, 0.75, 0.2824], ["Sb", 0.125, 0.375, 0.2353], ["Sb", 0.375, 0.125, 0.2353], ["Sb", 0.125, 0.875, 0.2353], ["Sb", 0.375, 0.625, 0.2353], ["Sb", 0.625, 0.375, 0.2353], ["Sb", 0.875, 0.125, 0.2353], ["Sb", 0.625, 0.875, 0.2353], ["Sb", 0.875, 0.625, 0.2353], ["In", 0.0, 0.25, 0.1883], ["In", 0.25, 0.0, 0.1883], ["In", 0.0, 0.75, 0.1883], ["In", 0.25, 0.5, 0.1883], ["In", 0.5, 0.25, 0.1883], ["In", 0.75, 0.0, 0.1883], ["In", 0.5, 0.75, 0.1883], ["In", 0.75, 0.5, 0.1883], ["Sb", 0.125, 0.125, 0.1412], ["Sb", 0.375, 0.375, 0.1412], ["Sb", 0.125, 0.625, 0.1412], ["Sb", 0.375, 0.875, 0.1412], ["Sb", 0.625, 0.125, 0.1412], ["Sb", 0.875, 0.375, 0.1412], ["Sb", 0.625, 0.625, 0.1412], ["Sb", 0.875, 0.875, 0.1412], ["In", 0.0024, 0.9989, 0.0944], ["In", 0.2559, 0.2436, 0.0927], ["In", 0.0133, 0.4838, 0.0949], ["In", 0.2478, 0.753, 0.0942], ["In", 0.495, 0.007, 0.0936], ["In", 0.7528, 0.249, 0.0907], ["In", 0.5039, 0.4952, 0.0947], ["In", 0.7338, 0.7678, 0.0979], ["Sb", 0.1372, 0.37, 0.0408], ["Sb", 0.3555, 0.1038, 0.0437], ["Sb", 0.1163, 0.8663, 0.0472], ["Sb", 0.3706, 0.6196, 0.049], ["Sb", 0.6288, 0.3826, 0.0445], ["Sb", 0.8799, 0.108, 0.0418], ["Sb", 0.6384, 0.9022, 0.0474], ["Sb", 0.8667, 0.6204, 0.0664], ["In", 0.0543, 0.192, 0.0035], ["In", 0.2118, 0.9637, 0.9843], ["In", 0.9788, 0.7179, 0.0101], ["In", 0.2854, 0.4786, 0.9961], ["In", 0.4726, 0.2613, 0.0123], ["In", 0.8031, 0.9648, 0.984], ["In", 0.5047, 0.7578, 0.0164], ["In", 0.7294, 0.564, 0.0091], ["O", 0.7164, 0.366, 0.9121], ["Al", 0.0508, 0.0101, 0.7165], ["Al", 0.8314, 0.6974, 0.6867], ["O", 0.6469, 0.39, 0.5256], ["O", 0.4449, 0.993, 0.7833], ["O", 0.3281, 0.4716, 0.6253], ["Al", 0.3089, 0.4466, 0.5242], ["O", 0.0296, 0.0002, 0.8751], ["O", 0.8821, 0.8583, 0.4906], ["Al", 0.4808, 0.716, 0.7974], ["Al", 0.8249, 0.4784, 0.6799], ["Al", 0.9497, 0.6588, 0.8721], ["O", 0.3726, 0.849, 0.5685], ["O", 0.8086, 0.5877, 0.7131], ["Si", 0.0433, 0.7709, 0.7167], ["O", 0.7346, 0.8405, 0.9569], ["O", 0.1558, 0.7792, 0.7016], ["O", 0.6288, 0.7458, 0.6845], ["O", 0.8487, 0.9901, 0.7753], ["O", 0.5301, 0.2512, 0.8047], ["Al", 0.1857, 0.1703, 0.9209], ["O", 0.8043, 0.3997, 0.7198], ["Al", 0.2449, 0.1313, 0.8389], ["O", 0.0526, 0.2016, 0.9106], ["Al", 0.143, 0.1722, 0.7763], ["O", 0.9517, 0.4984, 0.6594], ["O", 0.0267, 0.5364, 0.9703], ["Al", 0.2808, 0.3587, 0.6504], ["O", 0.9381, 0.7669, 0.9074], ["O", 0.8831, 0.0504, 0.9393], ["Al", 0.8391, 0.2509, 0.6051], ["O", 0.3447, 0.8888, 0.7168], ["O", 0.3381, 0.6944, 0.8925], ["O", 0.2429, 0.0859, 0.7877], ["O", 0.0691, 0.5665, 0.5179], ["O", 0.6189, 0.6642, 0.989], ["Si", 0.8075, 0.9286, 0.6634], ["O", 0.163, 0.9892, 0.6917], ["Al", 0.677, 0.9767, 0.525], ["Al", 0.7205, 0.0257, 0.5976], ["O", 0.6984, 0.8456, 0.517], ["O", 0.4468, 0.0389, 0.5268], ["O", 0.9721, 0.7087, 0.6855], ["O", 0.6734, 0.2617, 0.7619], ["O", 0.3204, 0.3806, 0.6991], ["O", 0.987, 0.8877, 0.7257], ["Al", 0.6094, 0.831, 0.7229], ["Al", 0.9035, 0.1092, 0.7683], ["Si", 0.6774, 0.445, 0.6075], ["Al", 0.9197, 0.0322, 0.569], ["O", 0.8885, 0.8908, 0.6315], ["O", 0.9158, 0.5678, 0.7834], ["O", 0.0135, 0.0892, 0.6768], ["O", 0.1233, 0.9189, 0.9341], ["O", 0.2096, 0.0852, 0.621], ["Al", 0.7772, 0.1389, 0.9318], ["O", 0.7091, 0.6915, 0.9163], ["O", 0.6758, 0.769, 0.6113], ["O", 0.3758, 0.1557, 0.8318], ["Al", 0.113, 0.6097, 0.945], ["O", 0.695, 0.5134, 0.7825], ["O", 0.2333, 0.8625, 0.8652], ["O", 0.9515, 0.8873, 0.5648], ["O", 0.8996, 0.2914, 0.5636], ["Al", 0.7144, 0.9685, 0.7937], ["O", 0.0326, 0.3114, 0.5055], ["O", 0.6122, 0.0422, 0.5671], ["O", 0.8022, 0.4566, 0.9718], ["O", 0.032, 0.0617, 0.5951], ["O", 0.6919, 0.0736, 0.9658], ["O", 0.4197, 0.185, 0.7452], ["O", 0.8142, 0.2684, 0.5016], ["O", 0.836, 0.4853, 0.5261], ["Al", 0.8415, 0.2467, 0.8445], ["O", 0.3865, 0.3667, 0.9791], ["O", 0.5232, 0.2245, 0.5529], ["O", 0.3622, 0.8982, 0.4887], ["O", 0.8742, 0.1918, 0.7291], ["Si", 0.76, 0.5811, 0.5351], ["O", 0.9838, 0.5284, 0.8521], ["Al", 0.3663, 0.7983, 0.613], ["O", 0.6711, 0.5193, 0.8597], ["Si", 0.1875, 0.5965, 0.5195], ["Al", 0.5373, 0.357, 0.5534], ["Al", 0.222, 0.4062, 0.7328], ["O", 0.6489, 0.0615, 0.4883], ["Al", 0.4327, 0.2752, 0.8412], ["O", 0.8692, 0.5758, 0.9052], ["Al", 0.209, 0.3554, 0.8051], ["O", 0.5101, 0.4861, 0.8195], ["O", 0.4127, 0.8788, 0.8957], ["O", 0.0398, 0.0931, 0.7585], ["Al", 0.843, 0.8773, 0.7454], ["Al", 0.8105, 0.5042, 0.7577], ["O", 0.1589, 0.1721, 0.4825], ["O", 0.2184, 0.0779, 0.8843], ["O", 0.3658, 0.4448, 0.9096], ["O", 0.8447, 0.7604, 0.7763], ["Al", 0.8336, 0.8401, 0.5376], ["Al", 0.7804, 0.3597, 0.5379], ["Al", 0.7513, 0.601, 0.8833], ["O", 0.8488, 0.1966, 0.7987], ["O", 0.1692, 0.1211, 0.968], ["O", 0.226, 0.007, 0.545], ["Si", 0.1459, 0.2568, 0.516], ["O", 0.2881, 0.4412, 0.7759], ["O", 0.6555, 0.1633, 0.9059], ["O", 0.48, 0.4064, 0.7518], ["Al", 0.4289, 0.5683, 0.6374], ["Al", 0.4442, 0.904, 0.7492], ["O", 0.4423, 0.4288, 0.5273], ["O", 0.4032, 0.0652, 0.6726], ["Al", 0.7599, 0.6745, 0.6008], ["O", 0.24, 0.5658, 0.9481], ["Si", 0.5818, 0.7466, 0.6408], ["Al", 0.0981, 0.0277, 0.6421], ["Al", 0.3362, 0.1121, 0.6311], ["O", 0.086, 0.6112, 0.8951], ["O", 0.8355, 0.025, 0.6895], ["Al", 0.9893, 0.6296, 0.6407], ["Al", 0.0045, 0.3238, 0.8951], ["Si", 0.3435, 0.8026, 0.869], ["O", 0.1179, 0.5713, 0.6348], ["O", 0.8106, 0.6935, 0.5518], ["O", 0.706, 0.9616, 0.64], ["O", 0.7046, 0.8939, 0.7497], ["O", 0.5143, 0.8082, 0.9554], ["Al", 0.6341, 0.286, 0.888], ["O", 0.3451, 0.2372, 0.6512], ["O", 0.4044, 0.7832, 0.8294], ["O", 0.4982, 0.3001, 0.8841], ["O", 0.8198, 0.1166, 0.5956], ["Al", 0.0252, 0.8288, 0.9399], ["Al", 0.8129, 0.2963, 0.7531], ["O", 0.4164, 0.6217, 0.7741], ["O", 0.6122, 0.6729, 0.8137], ["O", 0.5215, 0.798, 0.76], ["O", 0.7874, 0.967, 0.5572], ["O", 0.2107, 0.7156, 0.5175], ["Al", 0.9627, 0.0894, 0.9008], ["O", 0.1385, 0.2107, 0.5579], ["O", 0.1774, 0.2915, 0.7576], ["O", 0.1057, 0.4374, 0.8183], ["O", 0.3102, 0.8836, 0.6468], ["O", 0.9245, 0.847, 0.974], ["O", 0.2803, 0.2684, 0.9141], ["Al", 0.7351, 0.7503, 0.8175], ["O", 0.4868, 0.8307, 0.6398], ["Al", 0.1554, 0.0863, 0.573], ["Al", 0.1512, 0.9522, 0.8854], ["Al", 0.5762, 0.1114, 0.9432], ["Si", 0.1056, 0.5099, 0.864], ["O", 0.3457, 0.8969, 0.97], ["O", 0.0899, 0.7302, 0.9644], ["O", 0.8387, 0.6516, 0.6392], ["O", 0.6612, 0.0879, 0.8031], ["Si", 0.6214, 0.541, 0.8181], ["O", 0.7156, 0.5517, 0.5804], ["O", 0.9412, 0.3332, 0.8503], ["Si", 0.6504, 0.2078, 0.8043], ["O", 0.7213, 0.4688, 0.6486], ["O", 0.7413, 0.3462, 0.5898], ["Si", 0.9902, 0.8455, 0.6081], ["Si", 0.439, 0.9028, 0.9398], ["Si", 0.8065, 0.3563, 0.9434], ["O", 0.1537, 0.2246, 0.8244], ["O", 0.4262, 0.0908, 0.5966], ["Al", 0.4154, 0.4958, 0.7829], ["Al", 0.8316, 0.7543, 0.9405], ["Al", 0.0842, 0.4589, 0.6652], ["O", 0.2338, 0.5184, 0.8654], ["Al", 0.3388, 0.9434, 0.537], ["O", 0.9223, 0.3835, 0.9276], ["O", 0.3131, 0.3415, 0.8404], ["Al", 0.635, 0.7523, 0.9504], ["O", 0.6747, 0.6048, 0.5034], ["Al", 0.3103, 0.5719, 0.9036], ["O", 0.5599, 0.4215, 0.5979], ["O", 0.3296, 0.6649, 0.6211], ["Al", 0.5289, 0.2816, 0.7511], ["O", 0.1523, 0.3613, 0.6439], ["O", 0.7018, 0.2678, 0.8414], ["O", 0.5154, 0.286, 0.6977], ["Si", 0.4996, 0.1064, 0.5609], ["O", 0.5325, 0.6438, 0.6238], ["O", 0.7087, 0.8744, 0.827], ["O", 0.4955, 0.0104, 0.9414], ["O", 0.8089, 0.2451, 0.9613], ["Al", 0.2599, 0.3857, 0.8853], ["O", 0.8538, 0.6511, 0.9736], ["Al", 0.427, 0.9262, 0.6742], ["O", 0.085, 0.8966, 0.6296], ["O", 0.8678, 0.3895, 0.7844], ["O", 0.5289, 0.9302, 0.7077], ["O", 0.8098, 0.6764, 0.8477], ["Si", 0.9489, 0.6883, 0.7893], ["O", 0.0333, 0.7137, 0.7567], ["O", 0.9967, 0.7177, 0.8295], ["O", 0.261, 0.5318, 0.4899], ["O", 0.9445, 0.0911, 0.5231], ["Al", 0.3801, 0.1019, 0.7835], ["Al", 0.4195, 0.1904, 0.693], ["Al", 0.9336, 0.2276, 0.5217], ["Al", 0.235, 0.8769, 0.6887], ["Al", 0.454, 0.4113, 0.7025], ["Al", 0.9623, 0.4428, 0.8142], ["O", 0.8581, 0.1675, 0.8844], ["O", 0.1233, 0.4691, 0.7121], ["O", 0.4993, 0.2231, 0.9535], ["O", 0.1174, 0.3986, 0.8915], ["O", 0.8096, 0.8309, 0.6949], ["O", 0.9987, 0.7247, 0.6054], ["Al", 0.8918, 0.1481, 0.6816], ["O", 0.474, 0.5194, 0.6789], ["Al", 0.9054, 0.5315, 0.9508], ["O", 0.239, 0.5365, 0.5592], ["Al", 0.2364, 0.5667, 0.6099], ["Al", 0.4127, 0.3198, 0.9308], ["O", 0.244, 0.3341, 0.5123], ["O", 0.8641, 0.2498, 0.6526]]}, "definitions": "The barrier for holes is the channel's valence edge less the insulator's, and that for electrons is the insulator's conduction edge less the channel's. By our own rule, the glass's valence edge passes over one filled level for every 20 anions, which in oxides usually puts it 0.2 to 0.7 eV under the highest, and with nitrogen can put it further. Its conduction edge passes over up to as many empty levels that are spread over fewer than ten atoms.", "notes_on_the_results": {"caveats": ["The channel has next to no gap in this calculation, and any that the real one has would lower the barrier for electrons."]}, "run_times": ["r²SCAN and HSE06 on the channel's crystal in our DFT code (8 atoms): 59 s on 16 vCPUs (AMD EPYC).", "melt, quench and vibrations of the glass with PET-MAD, 6 runs (117 atoms): 1,820 to 1,961 s each on 4 vCPUs (AMD EPYC).", "r²SCAN relaxation of the glass in our DFT code, 6 runs (117 atoms): 81 to 266 s each on 16 vCPUs (AMD EPYC).", "levels of the glass in our DFT code, once with HSE06 and twice with dielectric-dependent PBE0, 6 runs (117 atoms): 115 to 319 s each on 16 vCPUs (AMD EPYC).", "melt and quench of the insulator on the channel with PET-MAD, 10 runs (308 atoms): 777 to 3,212 s each on 16 vCPUs (AMD EPYC, Intel Xeon).", "r²SCAN relaxation of the stack in our DFT code, 10 runs (308 atoms): 251 to 1,322 s each on 16 vCPUs (AMD EPYC, Intel Xeon)."]}